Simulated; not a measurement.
{"formula": "HfNbC2", "space_group": "P4/mmm", "property": "plasma frequency and Fermi velocity", "method": {"name": "r²SCAN", "program": "The DFT code and BoltzTraP2 26.3.1", "known_error": "In our tests on 28 metals, its plasma frequencies missed the measured ones by 13% in the median and were mostly too high, most of all in the magnets Fe and FeSn, at 1.7 and 2.6 times the measured."}, "notes": ["BoltzTraP2 interpolated the bands from 366 irreducible k-points. The sums over the Fermi surface are at 300 K, without spin–orbit coupling. The plasma frequency is Drude's, unscreened. All electrons are taken to have one mean free path λ, which isn't calculated. Correlations that make electrons heavier are left out."], "values": {"plasma_frequency_eV": 6.17, "rms_fermi_velocity_1e5_m_per_s": 7.73, "resistivity_times_mean_free_path_1e-16_ohm_m2": 10.2, "lowest_plasma_frequency_eV": 5.91, "highest_plasma_frequency_eV": 6.67, "resistivity_times_mean_free_path_along_best_axis_1e-16_ohm_m2": 8.95, "resistivity_times_mean_free_path_along_worst_axis_1e-16_ohm_m2": 11.0}, "structure": {"cell": {"a": 3.226, "c": 4.543}, "sites": [["Hf", "1a", 0, 0, 0], ["Nb", "1d", 0.5, 0.5, 0.5], ["C", "1b", 0, 0, 0.5], ["C", "1c", 0.5, 0.5, 0]], "relaxed_in": "r²SCAN", "starting_structure": "a calculated one from the Open Quantum Materials Database"}, "ground_state": {"method": "r²SCAN", "program": "dft", "energy_above_hull_meV_per_atom": 16, "magnetic_order": "none"}, "notes_on_the_results": {"notes": ["The plasma frequency is 5.91 eV in the ab plane and 6.67 along c, with a root mean square of 6.17. On their own k-mesh, these sums have 0.29 states per eV and atom at the Fermi level.", "The resistivity times λ is 11.0 × 10⁻¹⁶ Ω m² in the ab plane and 8.95 along c, with a harmonic mean of 10.2.", "The remaining notes are on the crystal's structure and ground state.", "The crystal lies 16 meV per atom above another structure of this formula, one from the Materials Project in space group R-3m."]}, "run_times": {"this_property": ["r²SCAN single point with band energies, 3 runs (4 atoms, 864 k-points): from 8 s (bands at 144 k-points) to 11 s (bands at 366 k-points) on 4 vCPUs (AMD EPYC), summing to 27 s.", "BoltzTraP2, band interpolation and Boltzmann transport, 2 runs (4 atoms, 6 bands): 11 s (144 irreducible k-points) and 11 s (366 irreducible k-points) on 4 vCPUs (AMD EPYC).", "Together these used 3.3 vCPU-minutes."]}}